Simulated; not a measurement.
{"formula": "RbNa2CrO4", "space_group": "I-42m", "property": "band gap", "method": {"name": "HSE06, without phonons or spin–orbit coupling", "program": "dft", "known_error": "In our tests on 44 magnetic insulators of 3d metals, HSE06 missed the measured gap, mostly an edge of absorption, by 0.7 eV on average, and was usually too wide."}, "notes": ["Whether the gap is direct is judged in the zone of the magnetic cell, which is twice as large as the crystal's primitive cell and folds its bands.", "The remaining notes are on the crystal's structure and ground state.", "r²SCAN+U can choose the wrong magnetic order, or give one to a crystal that really has none."], "values": {"band_gap_eV": 2.44, "gap_type": "indirect", "least_direct_gap_eV": 2.58, "sizes_of_the_largest_moments_within_atomic_spheres_μB": {"Cr": 0.8}}, "structure": {"cell": {"a": 5.781, "c": 7.431}, "sites": [["Rb", "2a", 0, 0, 0], ["Na", "4d", 0, 0.5, 0.25], ["Cr", "2b", 0, 0, 0.5], ["O", "8i", 0.1685, 0.1685, 0.3647]], "relaxed_in": "r²SCAN+U (U = 1 eV on Cr)", "starting_structure": "a calculated one, made by putting other elements into a structure from the Materials Project or the Crystallography Open Database and relaxing it with the learned potential PET-OMat"}, "ground_state": {"method": "r²SCAN+U", "program": "dft", "energy_above_hull_meV_per_atom": 6, "band_gap_eV": 0.65, "magnetic_order": "antiferromagnetic"}, "run_times": {"this_property": ["HSE06 single point with band energies (16 atoms, 32 k-points, bands at 1 k-point, spin-polarised): 94 s on 16 vCPUs (Intel Xeon)."]}}